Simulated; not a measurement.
{"material": "amorphous SiO₂/largely crystalline HfO₂ with an oxide layer of 50% Rb and 50% Ta", "family": "dipole layers between amorphous silica and largely crystalline hafnia", "design": {"dopant": "Rb", "codopant": "Ta", "share": 50}, "added_cations_1e14_per_cm2": {"Rb": 3.63, "Ta": 3.63}, "method": "Learned potentials made this structure. NEP89 quenched the two films, and PET-MAD relaxed them, and then, with every mass set to 25 u, melted the middle of the stack at 5000 K, held it at 3200 K for 4.5 ps, cooled it to 1400 K in 9 ps and then to 100 K, and relaxed it. r²SCAN at 500 eV (PAW, Γ point, dipole correction) then relaxed it for up to 12 steps, towards 0.12 eV/Å. Atoms tagged 0 stayed where the potentials put them, and those tagged 2 moved as one body. The undoped stacks' and crystalline oxides' values were calculated beforehand in the DFT code, with the same PAW files. A threshold shift is the vacuum step of a blank, which is the same stack with a layer of HfO₂, less this stack's.", "check_against_measurements": "This method missed its check: for six elements, differences between mean shifts were 0.32 V off, where 0.25 was allowed and predicting no change gives 0.44. That supports a large change's direction, and not its size. The other quantities are unchecked. No measured shift was compared for Rb.", "limits": "There is no silicon channel, gate metal or fixed charge, and the layer was put at the interface by hand. The potentials have no explicit long-range electrostatics. PET-MAD's energies favour large dipoles more than r²SCAN's do, so it probably exaggerates differences between layers. The slab's free faces can set its gap. The melt's height is fixed by an assumed volume for each oxide, which the added thickness mostly repeats.", "note": "This is one small glass. Its step scatters from glass to glass by 0.6 to 1.2 V, depending on the layer, so only the mean of many is a prediction. A state's shares are as the DFT code divides it among the atoms, and another division would give other shares.", "zero_of_the_shifts": "The blank only adds HfO₂ to HfO₂, which should shift nothing, yet its vacuum step lies 0.26 ± 0.05 V from that of the stack with no layer, for an unknown cause. So the zero of these shifts is unsure by about that much, and those from the blank were mostly more negative than the measured ones.", "threshold_shift_of_all_cells_V": {"mean": -1.18, "standard_error": 0.084, "cells": 128, "mean_from_the_stack_with_no_layer": -0.916}, "r2SCAN": {"vacuum_step_hafnia_less_silica_eV": -1.443, "slab_gap_eV": 3.881, "highest_filled_state_shares": {"O": 0.96, "Si": 0.02, "Hf": 0.01, "Ta": 0.01, "Rb": 0.0}, "lowest_empty_state_shares": {"O": 0.39, "Si": 0.0, "Hf": 0.6, "Ta": 0.01, "Rb": 0.0}, "threshold_shift_V": 0.341, "largest_force_left_eV_per_angstrom": 0.077, "dopants": {"Rb": {"effective_coordination_number": 7.22, "oxygen_bond_angstrom": 3.031, "share_of_its_oxygens_on_Si": 0.57, "share_of_its_oxygens_on_Hf": 0.36}, "Ta": {"effective_coordination_number": 4.83, "oxygen_bond_angstrom": 1.931, "share_of_its_oxygens_on_Si": 0.32, "share_of_its_oxygens_on_Hf": 0.53}}, "Si_O_Si_bridges": 45, "oxygens_on_one_Si": 7, "O_O_bonds": 0}, "structure_from_the_learned_potentials": {"cell_angstrom": [10.5, 10.5, 29.0], "elements": "O Si O Si O O Si Si O Si O Si O O O O Si O O O O Si Si O O O Si O O O O O Si O O O O Si O O O O Si O O Si Si Si O O O Si O O Si O O O O O O Si Si O O O O O Si Si Si Si O O O O O Hf O Hf O Hf O O O O Hf O O O Hf O O O Hf Hf O O O O O Hf O O O Hf O O O O O Hf Hf Hf Hf Hf Hf O O Hf O O O O Hf Hf O Hf O O Hf O Hf O O O O Hf Hf Hf O O O O O O Ta Rb O O O Rb Ta O O O O O Ta Ta O Rb Rb O", "tags": "11000111100000111010100001100110101010001001010000001100100111111111110012121112111122121221121111122122122212211212212221221212222211112212121111111111111111111111", "positions_angstrom": [[0.672, 5.757, 17.942], [6.76, 2.502, 10.986], [5.775, 4.204, 5.317], [0.482, 7.724, 5.96], [7.397, 4.171, 7.327], [2.76, 3.616, 9.732], [5.425, 10.393, 10.689], [9.374, 5.917, 13.851], [6.48, 3.79, 11.829], [7.151, 4.893, 5.88], [1.87, 5.605, 8.196], [2.647, 4.184, 8.206], [4.549, 8.046, 6.218], [10.038, 4.964, 7.192], [6.903, 2.682, 9.387], [6.146, 5.846, 10.725], [6.043, 6.955, 9.623], [0.224, 9.252, 5.416], [7.534, 7.673, 9.522], [6.677, 8.81, 7.331], [5.655, 1.357, 11.311], [1.114, 0.074, 5.869], [10.056, 5.0, 5.561], [2.691, 8.866, 8.121], [0.391, 0.531, 7.237], [1.563, 5.173, 11.437], [2.657, 3.97, 11.327], [0.072, 7.45, 7.536], [1.223, 1.496, 5.088], [10.2, 5.94, 9.707], [0.067, 1.286, 12.13], [8.544, 4.627, 5.056], [3.492, 8.93, 9.56], [0.797, 4.043, 5.08], [8.507, 5.994, 16.485], [3.434, 2.932, 5.372], [6.792, 10.085, 9.761], [5.918, 7.465, 6.849], [4.088, 4.281, 7.471], [10.306, 6.548, 5.078], [8.246, 7.091, 14.091], [8.363, 1.619, 7.422], [0.286, 5.98, 8.216], [10.082, 3.559, 10.805], [2.669, 10.062, 5.922], [5.472, 5.196, 12.119], [9.507, 0.617, 8.044], [7.537, 9.067, 8.677], [5.611, 6.534, 8.142], [2.092, 7.518, 5.908], [8.942, 9.605, 8.149], [4.738, 3.371, 6.274], [8.19, 1.845, 11.462], [9.876, 1.177, 9.543], [7.131, 2.637, 7.812], [1.788, 3.089, 7.334], [9.694, 5.856, 12.249], [5.706, 2.26, 7.045], [6.842, 6.506, 5.912], [9.468, 0.991, 16.543], [4.588, 6.762, 12.366], [9.709, 1.988, 10.939], [3.927, 8.2, 12.194], [5.925, 5.122, 13.708], [4.874, 8.073, 9.745], [2.782, 8.449, 10.957], [5.047, 9.409, 11.95], [4.104, 10.433, 9.711], [1.275, 1.711, 13.163], [10.491, 5.111, 11.073], [1.808, 2.898, 5.696], [3.081, 8.616, 6.556], [7.19, 0.547, 18.158], [2.038, 9.105, 23.94], [0.617, 0.2, 18.222], [5.538, 9.103, 23.936], [9.055, 6.017, 20.215], [2.202, 9.153, 18.061], [6.094, 9.371, 16.564], [3.789, 2.706, 23.502], [3.785, 0.066, 18.268], [3.774, 1.342, 19.834], [1.619, 8.232, 16.294], [5.436, 8.012, 20.064], [3.791, 4.175, 22.111], [7.291, 4.174, 22.12], [1.952, 4.169, 18.35], [2.047, 6.662, 23.884], [7.542, 3.485, 19.116], [0.288, 4.178, 22.123], [7.288, 2.701, 23.506], [0.23, 2.76, 18.223], [5.559, 0.258, 20.277], [9.038, 6.661, 23.891], [3.868, 6.734, 19.656], [0.51, 1.49, 19.794], [2.244, 0.483, 13.531], [1.957, 0.244, 16.12], [1.98, 5.454, 20.233], [2.042, 3.854, 23.932], [7.292, 1.449, 21.92], [7.212, 6.921, 19.805], [3.797, 6.703, 21.925], [0.281, 1.452, 21.925], [9.089, 0.666, 20.024], [5.541, 5.292, 22.408], [0.286, 9.424, 22.126], [7.291, 6.702, 21.929], [6.175, 4.079, 16.355], [3.787, 9.423, 22.119], [9.036, 3.852, 23.94], [7.136, 1.703, 19.734], [0.404, 6.757, 19.77], [3.79, 7.954, 23.512], [9.018, 9.999, 17.994], [0.288, 7.957, 23.519], [9.038, 5.293, 22.415], [2.112, 7.966, 19.719], [5.54, 1.409, 23.872], [7.289, 7.954, 23.516], [3.787, 1.448, 21.92], [7.659, 8.7, 18.967], [7.291, 9.421, 22.121], [5.54, 6.659, 23.885], [10.158, 7.01, 16.571], [0.287, 2.705, 23.51], [5.543, 5.427, 20.31], [5.54, 0.037, 22.403], [0.291, 6.704, 21.934], [9.036, 9.104, 23.944], [2.037, 0.04, 22.408], [5.536, 3.851, 23.932], [5.888, 4.384, 18.386], [6.028, 7.006, 15.438], [2.025, 0.216, 20.328], [5.172, 2.573, 19.166], [2.037, 1.413, 23.876], [9.037, 0.041, 22.409], [5.622, 9.381, 18.516], [2.042, 5.294, 22.41], [3.099, 8.426, 13.601], [9.035, 1.41, 23.883], [10.342, 8.223, 18.432], [3.786, 5.099, 18.284], [8.551, 4.576, 14.28], [2.198, 3.061, 16.703], [7.016, 5.389, 15.277], [3.304, 5.834, 14.975], [3.963, 8.058, 18.029], [6.542, 6.225, 18.135], [0.172, 9.156, 13.988], [8.918, 8.886, 11.916], [0.731, 1.685, 16.519], [8.912, 8.75, 16.338], [2.259, 2.723, 19.759], [2.124, 2.806, 12.327], [7.131, 9.73, 14.007], [4.061, 4.384, 11.907], [7.233, 8.529, 15.307], [1.786, 9.388, 14.61], [0.615, 2.176, 14.604], [4.627, 1.357, 15.591], [8.14, 1.829, 14.293], [0.183, 6.225, 14.764]]}, "structure_after_r2SCAN": {"cell_angstrom": [10.5, 10.5, 29.0], "elements": "O Si O Si O O Si Si O Si O Si O O O O Si O O O O Si Si O O O Si O O O O O Si O O O O Si O O O O Si O O Si Si Si O O O Si O O Si O O O O O O Si Si O O O O O Si Si Si Si O O O O O Hf O Hf O Hf O O O O Hf O O O Hf O O O Hf Hf O O O O O Hf O O O Hf O O O O O Hf Hf Hf Hf Hf Hf O O Hf O O O O Hf Hf O Hf O O Hf O Hf O O O O Hf Hf Hf O O O O O O Ta Rb O O O Rb Ta O O O O O Ta Ta O Rb Rb O", "tags": "11000111100000111010100001100110101010001001010000001100100111111111110012121112111122121221121111122122122212211212212221221212222211112212121111111111111111111111", "positions_angstrom": [[0.708, 6.085, 17.794], [6.773, 2.539, 10.981], [5.775, 4.204, 5.317], [0.482, 7.724, 5.96], [7.397, 4.171, 7.327], [2.805, 3.63, 9.718], [5.448, 10.433, 10.656], [9.443, 6.126, 13.796], [6.483, 3.811, 11.848], [7.151, 4.893, 5.88], [1.87, 5.605, 8.196], [2.647, 4.184, 8.206], [4.549, 8.046, 6.218], [10.038, 4.964, 7.192], [6.91, 2.722, 9.384], [6.167, 5.862, 10.706], [6.05, 6.974, 9.612], [0.224, 9.252, 5.416], [7.541, 7.685, 9.524], [6.677, 8.81, 7.331], [5.67, 1.393, 11.288], [1.114, 0.074, 5.869], [10.056, 5.0, 5.561], [2.691, 8.866, 8.121], [0.391, 0.531, 7.237], [1.603, 5.264, 11.347], [2.693, 4.058, 11.284], [0.072, 7.45, 7.536], [1.223, 1.496, 5.088], [10.169, 5.972, 9.686], [0.108, 1.324, 12.058], [8.544, 4.627, 5.056], [3.511, 8.962, 9.538], [0.797, 4.043, 5.08], [8.55, 6.353, 16.388], [3.434, 2.932, 5.372], [6.81, 10.116, 9.735], [5.918, 7.465, 6.849], [4.088, 4.281, 7.471], [10.306, 6.548, 5.078], [8.352, 7.34, 13.96], [8.363, 1.619, 7.422], [0.286, 5.98, 8.216], [10.105, 3.616, 10.792], [2.669, 10.062, 5.922], [5.497, 5.254, 12.099], [9.507, 0.617, 8.044], [7.537, 9.067, 8.677], [5.611, 6.534, 8.142], [2.092, 7.518, 5.908], [8.942, 9.605, 8.149], [4.738, 3.371, 6.274], [8.214, 1.899, 11.441], [9.885, 1.213, 9.523], [7.131, 2.637, 7.812], [1.788, 3.089, 7.334], [9.757, 5.951, 12.212], [5.706, 2.26, 7.045], [6.842, 6.506, 5.912], [9.509, 1.325, 16.422], [4.589, 6.815, 12.315], [9.726, 2.045, 10.902], [3.951, 8.258, 12.157], [5.996, 5.267, 13.666], [4.886, 8.097, 9.715], [2.8, 8.502, 10.936], [5.084, 9.443, 11.909], [4.133, 10.463, 9.671], [1.307, 1.801, 13.064], [10.519, 5.17, 11.045], [1.808, 2.898, 5.696], [3.081, 8.616, 6.556], [7.237, 0.865, 17.984], [2.097, 9.462, 23.76], [0.693, 0.549, 18.058], [5.597, 9.46, 23.755], [9.111, 6.346, 20.047], [2.272, 9.484, 17.929], [6.179, 9.665, 16.383], [3.848, 3.063, 23.322], [3.854, 0.39, 18.093], [3.83, 1.659, 19.659], [1.687, 8.47, 16.215], [5.501, 8.336, 19.882], [3.85, 4.532, 21.931], [7.349, 4.531, 21.94], [1.975, 4.486, 18.192], [2.106, 7.019, 23.704], [7.587, 3.815, 18.977], [0.347, 4.535, 21.943], [7.347, 3.058, 23.326], [0.264, 3.095, 18.083], [5.614, 0.582, 20.102], [9.097, 7.018, 23.711], [3.928, 7.062, 19.468], [0.564, 1.83, 19.631], [2.328, 0.613, 13.412], [2.009, 0.482, 15.99], [2.023, 5.776, 20.061], [2.101, 4.211, 23.751], [7.351, 1.806, 21.74], [7.268, 7.237, 19.613], [3.856, 7.061, 21.745], [0.34, 1.809, 21.745], [9.142, 0.988, 19.85], [5.6, 5.65, 22.228], [0.345, 9.781, 21.946], [7.35, 7.059, 21.749], [6.202, 4.342, 16.262], [3.846, 9.78, 21.939], [9.095, 4.21, 23.759], [7.185, 2.023, 19.558], [0.458, 7.093, 19.604], [3.849, 8.312, 23.332], [9.068, 10.324, 17.84], [0.347, 8.314, 23.339], [9.097, 5.651, 22.235], [2.187, 8.284, 19.563], [5.599, 1.767, 23.692], [7.348, 8.311, 23.336], [3.846, 1.806, 21.74], [7.715, 9.005, 18.778], [7.35, 9.778, 21.941], [5.599, 7.016, 23.705], [10.215, 7.345, 16.434], [0.346, 3.063, 23.33], [5.593, 5.756, 20.137], [5.598, 0.394, 22.222], [0.349, 7.061, 21.754], [9.095, 9.462, 23.764], [2.096, 0.398, 22.228], [5.595, 4.209, 23.752], [5.916, 4.687, 18.26], [6.086, 7.294, 15.24], [2.082, 0.54, 20.145], [5.223, 2.877, 18.983], [2.096, 1.771, 23.696], [9.096, 0.398, 22.229], [5.687, 9.7, 18.332], [2.1, 5.651, 22.229], [3.15, 8.526, 13.566], [9.094, 1.768, 23.702], [10.402, 8.582, 18.305], [3.816, 5.404, 18.12], [8.604, 4.818, 14.284], [2.234, 3.35, 16.551], [7.064, 5.663, 15.22], [3.382, 6.028, 14.955], [4.023, 8.383, 17.857], [6.544, 6.542, 17.952], [0.244, 9.324, 13.907], [9.067, 9.071, 11.785], [0.796, 1.949, 16.396], [8.978, 9.082, 16.184], [2.323, 3.044, 19.585], [2.123, 2.91, 12.251], [7.23, 9.974, 13.814], [4.085, 4.442, 11.908], [7.312, 8.801, 15.134], [1.856, 9.558, 14.521], [0.658, 2.338, 14.47], [4.635, 1.704, 15.373], [8.115, 2.112, 14.24], [0.257, 6.445, 14.693]]}, "run_times": ["melt and quench of 2 cells with the learned potential PET-MAD, 64 runs (164 atoms): 2,657 to 6,683 s each on 4 vCPUs (AMD EPYC, Intel Xeon).", "r²SCAN relaxation, 128 runs (164 atoms): 102 to 1,099 s each on 16 vCPUs (AMD EPYC, Intel Xeon).", "HSE06 single point, 4 runs (164 atoms): 450 to 1,037 s each on 16 vCPUs (AMD EPYC, Intel Xeon)."]}